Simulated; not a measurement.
{"formula": "LiMgPdSb", "space_group": "F-43m", "property": "optical response and colour of a metal", "method": {"name": "r²SCAN", "program": "dft", "known_error": "In our tests on 21 metals, its reflectance near 633 nm missed the measured one by 4 percentage points in the median, but by 19 to 28 in copper, TiN and AuAl₂, and in an earlier test by 38 in VN."}, "notes": ["The spectrum is that of independent particles, without local fields or spin–orbit coupling. The free electrons' damping isn't calculated, but taken as 0.1 eV. The transitions between bands are smeared by 0.1 eV, and their lifetimes, which would smooth peaks and dips, are left out.", "A reflectance is a flat surface's at normal incidence, and the colour is that of its mirror reflection in daylight. They and ε are means over polarisations. The film is free-standing and has that mean ε, and the sunlight is AM1.5G. The sphere is far smaller than the wavelength, and a value for a range is a mean over photon energy.", "The lowest plasmon is taken as the first energy at which ε₁ rises through zero with an ε₂ under 2, or under 5 if that zero is sharp. The strongest peak of energy loss can lie far higher. Over 8 eV ε₁ often grazes zero, so the plasmon can be many eV wide, and another zero could have counted. Its energy hasn't been tested against measurement."], "structure": {"cell": {"a": 6.503}, "sites": [["Li", "4a", 0, 0, 0], ["Mg", "4c", 0.25, 0.25, 0.25], ["Pd", "4b", 0.5, 0.5, 0.5], ["Sb", "4d", 0.75, 0.75, 0.75]], "relaxed_in": "r²SCAN", "starting_structure": "a calculated one from the Materials Project"}, "values": {"unscreened_plasma_energy_of_free_electrons_eV": 2.23, "lowest_plasmon_eV": 15.27, "interband_onset_eV": null, "reflectance_percent": {"450 nm": 51, "550 nm": 46, "633 nm": 44, "650 nm": 43}, "permittivity_at_633_nm": {"ε1": 18, "ε2": 13}, "interband_ε2": {"0.5 eV": 12, "0.75 eV": 11, "1 eV": 12, "1.25 eV": 9.0, "1.5 eV": 8.2, "2 eV": 13, "3 eV": 25, "5 eV": 7.8}, "colour_CIELAB": {"L*": 74, "a*": 0, "b*": -5, "C*": 5}, "sunlight_absorbed_by_an_opaque_piece_percent": 56, "daylight_through_a_10_nm_film_percent": 24, "absorption_of_a_small_sphere_in_water_um2_per_um3": {"400 to 700 nm": 7.0, "700 to 1350 nm": 3.5}, "mean_interband_ε2_from_800_to_2500_nm": 10}, "ground_state": {"method": "r²SCAN", "program": "dft", "energy_above_hull_meV_per_atom": 91, "magnetic_order": "none"}, "notes_on_the_results": {"notes": ["The mean ε₁ first rises through zero at 0.45 eV, but with an ε₂ of 18 that is too damped to count as a plasmon. The lowest zero that is sharp, or has little loss, is the plasmon at 15.27 eV.", "Up to 8 eV, the mean ε₂ of the transitions between bands has local peaks of 27 at 3.2 eV and 12 at 6.0 eV. It is already over 1 at 0.3 eV, the lowest energy that is looked at, so no onset is given. A clear window, in which it stays under 1 just above the plasmon, is looked for only where the plasmon lies under 5 eV.", "The absorption of a small sphere of it in water has no strong, clear peak between 0.5 and 5 eV, but rises to 59 μm² per μm³ by 5 eV. The sphere's plasmon needs ε₁ near −3.5 and a small ε₂."]}, "run_times": {"this_property": ["r²SCAN single point with independent-particle optics (4 atoms, 1,024 k-points, 27 empty bands): 4.6 min on 4 vCPUs (AMD EPYC)."]}}